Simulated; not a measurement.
{"formula": "Sc2O3", "space_group": "Ia-3", "property": "point defect", "of": {"defect": "interstitial O"}, "method": {"name": "DD-RSH-CAM supercell at one k-point, with the atoms relaxed from where r²SCAN left them after a search in PBEsol, and corrected for its size, with r²SCAN's changes of energy in a larger supercell of 160 atoms", "program": "VASP 6.6.1, with our DFT code for the band gap and the permittivities, and pydefect 0.10.1 for the correction", "known_error": "This sort of defect wasn't checked systematically, but donors' levels deeper than 0.1 eV were 0.4 eV from measured ones on average, and anion vacancies' 0.2 eV; those tests had no larger supercell and no relaxation in the hybrid."}, "notes": ["Each charge's spin was chosen in PBEsol, at a k-point that splits degenerate levels, so a higher one may be the true one. Only its likeliest places were calculated, so a lower one may have been missed. Only the nearest neighbours are listed, so longer bonds may be left out.", "The remaining notes are on the crystal's structure and ground state.", "The gap in r²SCAN is typically 20 to 30% too narrow, by our tests."], "caution": "Some of these results are doubtful; see the notes after them.", "values": {"host_band_gap_eV": 7.29, "stable_charges": [2, 1, 0, -2], "transition_levels": [{"charges": "+2/+1", "above_valence_band_eV": 1.21, "below_conduction_band_eV": 6.08}, {"charges": "+1/0", "above_valence_band_eV": 1.78, "below_conduction_band_eV": 5.51}, {"charges": "0/-2", "above_valence_band_eV": 3.15, "below_conduction_band_eV": 4.14}]}, "structure": {"cell": {"a": 9.836}, "sites": [["Sc", "8a", 0, 0, 0], ["Sc", "24d", 0.2859, 0, 0.25], ["O", "48e", 0.0955, 0.1415, 0.6312]], "relaxed_in": "r²SCAN", "starting_structure": "a measured one from the Crystallography Open Database"}, "ground_state": {"method": "r²SCAN", "program": "our DFT code", "energy_above_hull_meV_per_atom": 0, "magnetic_order": "none"}, "notes_on_the_results": {"notes": ["Charges from +2 to −2 were calculated, in a supercell of 80 atoms whose images lie 9.8 Å apart. There, at one mean-value k-point, away from Γ, VASP relaxed 21 defect structures with PBEsol, and then, with r²SCAN, the best at each charge that the defect held. A relaxation stops, often at its first step in the second functional, once it is predicted to gain under 4 meV more in the first or 8 meV in the second, and that gain is counted. One that runs out of steps may have up to 50 meV left. The size correction (after Kumagai and Oba) uses a static permittivity of 15.6.", "VASP then relaxed the perfect cell and five of the defect's structures in DD-RSH-CAM, on the same lattice. The perfect cell's atoms moved by up to 0.02 Å, which gained 0.05 eV, and the defect's structures were given the same moves beforehand. The valence-band top is the perfect cell's highest level, moved by r²SCAN's step from its k-point to the true top. The gap of 7.29 eV is DD-RSH-CAM's by our DFT code on r²SCAN's structure, plus the 0.05 eV by which relaxing widened it at the cell's k-point. DD-RSH-CAM's share of exact exchange falls from 100% at short range to 24% at long range, which is the inverse of the crystal's electronic permittivity, and is half way between at 0.3 Å.", "With r²SCAN, VASP also relaxed the states that are stable or nearly so in a larger supercell, of 160 atoms whose images lie 13.9 Å apart, and corrected them likewise. That changed their energies by +0.04 eV at +2, +0.01 eV at +1, −0.02 eV at 0, −0.10 eV at −1 and −0.18 eV at −2. DD-RSH-CAM wasn't run in that cell, and its energies at those charges are given the same changes.", "As the Fermi level rises through the gap, the defect's charge goes from +2 to +1, then 0, then −2. (+2/+1) lies 1.21 eV above the valence-band top and 6.08 eV below the conduction-band bottom. (+1/0) lies 1.78 eV above the valence-band top and 5.51 eV below the conduction-band bottom. (0/−2) lies 3.15 eV above the valence-band top and 4.14 eV below the conduction-band bottom. It takes more than one electron at once (negative U), and there the charge −1 lies 0.49 eV higher.", "Counting from the valence-band top, the study from r²SCAN's energies, in HSE06's gap of 5.7 eV, has (+2/+1) at 0.21 eV; (+1/0) at 0.90 eV; (0/−2) at 2.06 eV. That puts (+2/+1) 5.48 eV, (+1/0) 4.80 eV and (0/−2) 3.64 eV below HSE06's conduction-band bottom.", "At a charge of −2, it has 4 Sc at 2.04 to 2.10 Å and 3 O at 2.44 Å. At a charge of 0, it has 1 O at 1.43 Å, and one O atom has moved 0.8 Å away from it. At a charge of +1, with one unpaired electron and 86% of the atoms' spin on two O, it has 1 O at 1.30 Å. At a charge of +2, it has 2 O at 1.41 Å.", "The defect's own relaxation in DD-RSH-CAM gained 0.20 eV at +2, 0.13 eV at +1, 0.06 eV at 0, 0.04 eV at −1 and 0.02 eV at −2.", "The following capture's numbers are only for information, and aren't settled, since one of its two states isn't counted as stable. At a charge of 0 the defect can capture an electron from the conduction-band bottom, which frees 3.65 eV. Its luminescence isn't settled, since with the atoms held the charge of −1 didn't stay on the defect, so these numbers are only for information. The atoms then move, by 6.8 amu^½ Å in mass-weighted distance, and give 3.71 eV to phonons, which is more than that, so it gives off no light. Of that relaxation, 0.15 eV is the correction for the cell's size, mostly for the ions' polarisation beyond it. The motion and its forces are only those within the cell. By the forces that set off that motion, the phonons' mean energy is 4 meV, and so the Huang–Rhys factor is 849. The two states' parabolas cross 0.00 eV up, which is the classical barrier to capture without light. Any error in DD-RSH-CAM's gap passes into these energies. This capture is at the level (0/−1), 3.64 eV above the valence-band top and 3.65 eV below the conduction-band bottom. That isn't among the levels above, since the state at a charge of −1 misses being stable by 0.49 eV where it comes nearest. In that state, with one unpaired electron and 65% of the atoms' spin on one O, it has 4 Sc at 2.09 to 2.34 Å and 6 O at 2.15 to 2.53 Å.", "In the study in r²SCAN, the last hole at a charge of +2 is bound hardly more deeply, if at all, than one that traps itself in the perfect crystal, which gains 0.44 eV with its self-interaction avoided. So it may belong or pass to the host, and that charge may not be stable. In our tests on nine oxides of Zn, Cd or main-group metals, DD-RSH-CAM's gap was always wider than the measured one, by 0.7 eV on average. So this gap may be too wide, and levels may lie nearer one edge or both than is given.", "The remaining notes are on the crystal's structure and ground state.", "Only estimates put some other structures of this formula higher, so one may still be lower. They rest partly on a stored DFT result in ABINIT's r²SCAN, shifted by a fit to the scale of our DFT code's r²SCAN, and partly on a structure that a learned potential relaxed, and DFT didn't."]}, "run_times": {"this_property": ["Our DFT code, r²SCAN DFPT permittivity and Born charges with their ground state (40 atoms, 3×3×3 k-mesh, further k-points of its own for the field's response): 35 s on 16 vCPUs (AMD EPYC).", "Our DFT code, RPA@r²SCAN dielectric matrix at one q-point with its ground state (40 atoms, 1 k-point, 1,985 empty bands, 150 eV screening cutoff): 77 s on 16 vCPUs (Intel Xeon).", "Our DFT code, DD-RSH-CAM single point (40 atoms, 3×3×3 k-mesh): 1.9 min on 16 vCPUs (AMD EPYC).", "Our DFT code, DD-RSH-CAM's screened stand-in single point with band energies (40 atoms, 3×3×3 k-mesh, bands at 3 k-points): 4.7 min on 16 vCPUs (Intel Xeon).", "Our DFT code, r²SCAN single point (40 atoms, 3×3×3 k-mesh): 9 s on 4 vCPUs (AMD EPYC).", "Our DFT code, HSE06 single point with band energies (40 atoms, 3×3×3 k-mesh, bands at 3 k-points): 2.1 min on 16 vCPUs (AMD EPYC).", "Our DFT code, r²SCAN single point with band energies (40 atoms, 4×4×4 k-mesh, bands at 4 k-points): 6 s on 16 vCPUs (AMD EPYC).", "Our DFT code, r²SCAN DFPT Γ-point phonons, permittivity and Born charges with their ground state (40 atoms, 3×3×3 k-mesh, further k-points of its own for the field's response): 77 s on 16 vCPUs (AMD EPYC).", "pydefect, finite-size charge corrections, 28 runs: 2 to 4 s each on 4 vCPUs, summing to 68 s.", "Its runs, timed or not, include those on the perfect crystal, and the semilocal search for the defect's structures."]}}